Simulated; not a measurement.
{"formula": "Rb2Zn2AsP", "space_group": "P-6m2", "property": "self-trapping of a carrier as a small polaron", "of": {"carrier": "hole"}, "method": {"name": "r²SCAN+rVV10 supercell at one k-point, searched from several distortions in PBEsol, with the carrier's self-interaction avoided by taking its energy from an orbital of the distorted, neutral cell and its forces from a run with a twentieth of it", "program": "VASP 6.6.1, with our DFT code for the permittivities", "known_error": "In 34 cases in oxides and halides, of which only three were free holes, it agreed with measurement on whether a carrier traps itself."}, "notes": ["Only a few of the crystal's bonds and sites were distorted, so a trap elsewhere isn't ruled out."], "caution": "The crystal's structure or ground state is in some doubt; see the notes after the results.", "values": {"trapping_energy_eV": 0.0}, "structure": {"cell": {"a": 4.144, "c": 10.777}, "sites": [["Rb", "2g", 0, 0, 0.2472], ["Zn", "1c", "1/3", "2/3", 0], ["Zn", "1f", "2/3", "1/3", 0.5], ["As", "1d", "1/3", "2/3", 0.5], ["P", "1e", "2/3", "1/3", 0]], "relaxed_in": "r²SCAN+rVV10", "starting_structure": "a calculated one from the Open Quantum Materials Database"}, "ground_state": {"method": "r²SCAN+rVV10", "program": "our DFT code", "energy_above_hull_meV_per_atom": 7, "magnetic_order": "none"}, "notes_on_the_results": {"notes": ["The supercell has 54 atoms, and its images lie 10.8 Å apart. In that cell, at one mean-value k-point, away from Γ, VASP relaxed four starting distortions with PBEsol, in which none bound the hole, and then the likeliest of them with r²SCAN+rVV10. In r²SCAN+rVV10, at that k-point, the undistorted cell's highest filled orbital is 62% on As and 35% on Zn, counting only what lies within spheres about the atoms.", "No self-trapped hole was found. From the likeliest starting structure it spread too far to count as localised in both functionals, even when the forces that it exerts on the atoms were artificially increased. So the trapping energy is given as 0. A large polaron, wider than the cell, isn't ruled out.", "A starting distortion around a single atom was calculated for As, Zn and P, and for no other element. The valence-band top is mixed with Zn's 3d levels, which r²SCAN+rVV10 puts too high. That favours a free hole, so a hole that would trap itself may have been missed.", "The remaining notes are on the crystal's structure and ground state.", "At its size, the gap in r²SCAN+rVV10 is typically 20 to 40% too narrow, by our tests, and can be under half the real one."]}, "run_times": {"this_property": ["Our DFT code, r²SCAN single point, 2 runs (6 atoms): 12 s (324 k-points) and 13 s (108 k-points) on 4 vCPUs (Intel Xeon).", "Our DFT code, r²SCAN single point with band energies, 2 runs (6 atoms, 192 k-points): 11 s (bands at 3 k-points) and 33 s (bands at 87 k-points) on 4 vCPUs (Intel Xeon).", "Our DFT code, r²SCAN DFPT Γ-point phonons, permittivity and Born charges with their ground state (6 atoms, 192 k-points, 3,200-point k-mesh for the density and further k-points of its own for the field's response): 1.7 min on 16 vCPUs (Intel Xeon)."]}}